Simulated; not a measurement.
{"formula": "K4TlI5", "space_group": "I4/m", "property": "band gap", "method": {"name": "HSE06, without phonons or spin–orbit coupling, but for the values that name the coupling", "program": "dft", "known_error": "In our tests on ten halides of Tl or Pb, HSE06 without spin–orbit coupling missed the measured gap by 0.3 eV on average, either way."}, "notes": ["The change that spin–orbit coupling makes to the gap is from HSE06 made self-consistent with it.", "In our tests on five halides of Tl or Pb, HSE06's gap with the coupling was 0.4 to 1.0 eV narrower than the measured one.", "Coordinates of k are in the reciprocal axes of the conventional cell."], "values": {"band_gap_eV": 4.08, "gap_type": "indirect, but nearly direct", "valence_top_at": "zone-boundary point k = (0.5, 0.5, 0.5)", "conduction_bottom_at": "zone-boundary point k = (0.5, 0, 0.5)", "least_direct_gap_eV": 4.1, "least_direct_gap_at": "zone-boundary point k = (0.5, 0.5, 0.5)", "band_gap_with_spin_orbit_eV": 3.61, "gap_type_with_spin_orbit": "direct, or nearly so", "least_direct_gap_with_spin_orbit_eV": 3.61}, "structure": {"cell": {"a": 11.066, "c": 6.992}, "sites": [["K", "8h", 0.2006, 0.3991, 0], ["Tl", "2a", 0, 0, 0], ["I", "2b", 0, 0, 0.5], ["I", "8h", 0.0998, 0.6994, 0]], "relaxed_in": "r²SCAN+rVV10", "starting_structure": "a calculated one, made by putting other elements into a structure from the Materials Project or the Crystallography Open Database and relaxing it with the learned potential PET-OMat"}, "ground_state": {"method": "r²SCAN+rVV10", "program": "dft", "energy_above_hull_meV_per_atom": 4, "band_gap_eV": 3.73, "band_gap_with_spin_orbit_eV": 3.23, "magnetic_order": "none"}, "notes_on_the_results": {"notes": ["At their nearest, the two edges' k-points lie 0.28 Å⁻¹ apart."]}, "run_times": {"this_property": ["HSE06 single point with band energies, 2 runs (10 atoms, 3×3×3 k-mesh): 22 s (bands at 3 k-points) and 22 s (bands at 2 k-points) on 16 vCPUs (Intel Xeon).", "HSE06+SOC single point with band energies (10 atoms, 3×3×3 k-mesh, bands at 2 k-points): 2.0 min on 32 vCPUs (Intel Xeon).", "Together these used 77 vCPU-minutes."]}}